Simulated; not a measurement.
{"formula": "Bi3Te4", "space_group": "R-3m", "property": "surface energy and work function", "of": {"face": "(0 0 0 1)", "termination": "Te, with Bi at 1.55 Å beneath it as cut"}, "method": {"name": "r²SCAN+rVV10 on a slab", "program": "dft", "known_error": "In our r²SCAN tests, work functions were 0.2 eV too low on average and up to 0.7 (37 faces of 16 crystals), and five elements' mean surface energies within 21% of measurement; compounds' are untested."}, "notes": ["The surface stress is rough: in our test on one face of a metal, it went from 0.8 to 1.9 N/m with the mesh and the thickness.", "Layers, chains or molecules can stay where the learned potential left them, with forces under the limit, so the outer atoms' moves are unsure.", "The cut breaks no bond between nearest neighbours.", "The slab is bare and stoichiometric. A learned potential (PET-OMat) chose its cut and starting positions, from which r²SCAN+rVV10 relaxed it. A reconstruction may have been missed, and no other thickness was tried.", "The values leave out spin–orbit coupling."], "values": {"surface_energy_J_per_m2": 0.17, "cleavage_energy_meV_per_A2": 21.2, "work_function_eV": 4.43, "tensile_surface_stress_averaged_over_directions_N_per_m": 0.4, "outer_atoms_move_out_from_slab_middle_A": {"Te": 0.03}}, "structure": {"cell": {"a": 4.591, "c": 39.666}, "sites": [["Bi", "3a", 0, 0, 0], ["Bi", "6c", 0, 0, 0.4276], ["Te", "6c", 0, 0, 0.1332], ["Te", "6c", 0, 0, 0.2895]], "relaxed_in": "r²SCAN+rVV10", "starting_structure": "a calculated one from the Alexandria database", "slab": {"atoms": 7, "thickness_A": 13.2, "surface_cell": {"a": 4.59, "b": 4.59, "gamma": 120.0}}}, "ground_state": {"method": "r²SCAN+rVV10", "program": "dft", "energy_above_hull_meV_per_atom": 68, "magnetic_order": "none"}, "run_times": {"this_property": ["The learned potential PET-OMat, first guess at the structure, which DFT may not use (7 atoms): 11 s on 4 vCPUs (AMD EPYC).", "The learned potential PET-OMat, screening and relaxations of candidate slabs, 3 runs (at most 112 atoms): from 51 s (1 face) to 3.8 min (15 faces) on 16 vCPUs (AMD EPYC), summing to 5.7 min.", "r²SCAN+rVV10 relaxation in a fixed cell (7 atoms, 64 k-points, cell with vacuum, 4 steps): 9 s on 4 vCPUs (AMD EPYC 9R45).", "r²SCAN+rVV10 relaxation in a fixed cell, 3 runs (28 atoms, 24 k-points, cell with vacuum): from 64 s (7 steps) to 2.6 min (9 steps) on 16 vCPUs (Intel Xeon), summing to 5.8 min.", "r²SCAN+rVV10 single point, 4 runs: from 11 s (7 atoms, 144 k-points, cell with vacuum) to 4.3 min (28 atoms, 60 k-points, cell with vacuum) on 4 vCPUs (Intel Xeon), summing to 8.4 min.", "r²SCAN+rVV10 single point, 3 runs: from 48 s to 84 s (both of those: 28 atoms, 60 k-points, cell with vacuum) on 16 vCPUs (Intel Xeon), summing to 3.0 min.", "Together these used 4.5 vCPU-hours.", "These runs were for 4 cuts of its faces together."]}}